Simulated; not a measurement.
{"reaction": "Co(Me-amd)3 → Co(Me-amd)2 + Me-amd", "what": "Loss of Me-amd from tris(N,N'-dimethylacetamidinato)cobalt as a radical, in the gas", "ligands": {"Me-amd": "N,N'-dimethylacetamidinato"}, "about": "Each species is calculated as one uncharged molecule in vacuum, in its lowest form found, whatever its form in a real solid, liquid or vapour. Molecules are chosen to fill series, and some have never been made.", "series": ["Loss of Me-amd from M(Me-amd)3 as a radical, in the gas", "Loss of X from CoX3 as a radical, in the gas"], "method": {"program": "The DFT code, in Gaussian basis sets, with all electrons and scalar relativity (X2C).", "structures": "Shapes, conformers and spins were searched with the learned potential OrbMol-v2. The lowest few of each spin were then relaxed in PBE0-D3(BJ), which also gave the harmonic vibrations. That used x2c-TZVPPall on C and H, and the energies' basis on other atoms.", "energies": "Single points on those structures, each with a search for lower electronic states, in x2c-TZVPPall (quadruple zeta from K on) with added diffuse functions, and with no counterpoise correction. Open shells are unrestricted, and so is a singlet where that lowers it. Each species has the spin that is lowest in ωB97M-V, which is the main method. ωB97M(2) is a double hybrid. Its second-order term can fail badly for a partly filled d shell, above all in the first row.", "thermal_terms": "An ideal gas at 1 bar, of rigid rotors with PBE0-D3(BJ)'s unscaled harmonic vibrations. The entropy of modes under about 100 cm⁻¹ is damped by Grimme's formula. Only one conformer counts, so entropies and free energies of floppy molecules are rough. All the methods share these terms, and the spin–orbit shift.", "charges_and_bond_orders": "Intrinsic charges and spin populations come from the DFT code's own form of intrinsic atomic orbitals, and bond orders are Wiberg–Mayer indices in similar orbitals.", "spin_orbit_coupling": "Only degenerate radicals' first-order lowering is counted, from their PBE0 orbitals, or for a free atom from the DFT code's built-in PBE atom."}, "check_against_measurements": "This reaction counts as unchecked, as the check had too few cases like it. On 30 measured transition metals' bond enthalpies (nearly all to F, Cl or methyl, and none of them to Zr or Hf), ωB97M-V is off by a mean of 18 kJ/mol (4.8%), and passes the marks that were set beforehand.", "check_of_the_search": "Of 139 random reactions that were searched again, with 2.5 times the effort and other random starts, 0 of 263 species and 2 of 32 saddles came out over 4 kJ/mol lower. The largest fall in a barrier was 41 kJ/mol (13%). The reaction enthalpies moved by a mean of 0.1 kJ/mol (0.04%). That leaves out 1 whose repeat hadn't ended.", "doubts": ["Some of these results are doubtful; see the notes after them."], "products_less_reactants": {"enthalpy_at_298_K_kJ_per_mol": {"ωB97M-V": 169.1, "PBE0-D3(BJ)": 157.3, "r²SCAN-D4": 218.4, "ωB97M(2)": 262.1}, "agreement": "The 4 values agree on its sign. They span 105 kJ/mol, or 62% of ωB97M-V's.", "its_parts_kJ_per_mol": {"ωB97M-V electronic energy": 183.4, "spin–orbit shift": 0.0, "PBE0-D3(BJ) zero-point energy": -15.7, "heating to 298 K": 1.4}, "PBE0-D3(BJ)_entropy_at_298_K_J_per_mol_K": 228, "ωB97M-V_Gibbs_energy_at_1_bar_kJ_per_mol": {"298 K": 101, "500 K": 52, "700 K": 2}, "D3(BJ)_dispersion's_part_of_PBE0's_value_kJ_per_mol": 40.6}, "the_broken_bond_in_PBE0-D3(BJ)": {"ligand": "Me-amd", "binds": "by 2 of its 2 possible donor atoms", "distances_Å": {"Co–N": [1.931, 1.932]}, "sum_of_those_bonds'_orders": 0.85, "ligand's_intrinsic_charge_e": -0.39, "ligand's_Bader_charge_e": -0.45, "electronic_energy_to_part_the_unrelaxed_fragments_kJ_per_mol": 337, "their_relaxation_afterwards_kJ_per_mol": {"the rest": -106, "the ligand": -59}}, "ceilings_on_the_rate": {"method": "A rough ceiling, as no path was searched: the equilibrium constant, times the rate at which the two products would rejoin if every collision of hard spheres 5 Å across did so, and at most kT/h. A barrier to rejoining, a change of spin or the need to line up makes the real rate lower, perhaps by powers of ten. It's the forward rate alone, in the high-pressure limit, so a small molecule at a reactor's pressure can be far slower, and a surface far faster. The rates aren't checked against measurements, and an error of 10 kJ/mol changes one 8-fold at 300 °C. The methods share their entropies, whose error can be tenfold too, and isn't in the spread.", "200 °C": {"log10_of_the_rate_per_s": {"ωB97M-V": 3.2, "PBE0-D3(BJ)": 4.6, "r²SCAN-D4": -2.2, "ωB97M(2)": -7.0}, "spread_across_methods_in_powers_of_ten": 11.6, "in_ωB97M-V": {"set_by": "the products' parting", "ΔH_kJ_per_mol": 168, "log10_of_the_prefactor_of_exp(−ΔH/RT)_per_s": 21.8}}, "300 °C": {"log10_of_the_rate_per_s": {"ωB97M-V": 6.6, "PBE0-D3(BJ)": 7.7, "r²SCAN-D4": 2.1, "ωB97M(2)": -1.9}, "spread_across_methods_in_powers_of_ten": 9.6, "in_ωB97M-V": {"set_by": "the products' parting", "ΔH_kJ_per_mol": 167, "log10_of_the_prefactor_of_exp(−ΔH/RT)_per_s": 21.8}}, "400 °C": {"log10_of_the_rate_per_s": {"ωB97M-V": 8.9, "PBE0-D3(BJ)": 9.9, "r²SCAN-D4": 5.1, "ωB97M(2)": 1.7}, "spread_across_methods_in_powers_of_ten": 8.1, "in_ωB97M-V": {"set_by": "the products' parting", "ΔH_kJ_per_mol": 166, "log10_of_the_prefactor_of_exp(−ΔH/RT)_per_s": 21.8}}}, "species": [{"species": "Co(Me-amd)3", "name": "tris(N,N'-dimethylacetamidinato)cobalt", "formula": "C12H27CoN6", "spin": "singlet", "spins_tried": ["singlet", "triplet", "quintet"], "starts_relaxed": {"by the learned potential": 74, "by DFT, until clearly higher": 3}, "in_PBE0-D3(BJ)": {"bonds_to_the_centre": [{"ligand": "Me-amd", "count": 3, "binds": "by 2 of its 2 possible donor atoms", "distances_Å": {"Co–N": [1.928, 1.933]}, "sum_of_those_bonds'_orders": 0.85, "ligand's_intrinsic_charge_e": -0.39}], "angles_degrees": {"N–Co–N": [67, 93, 101, 164]}, "centre's_charge_e": {"intrinsic": 1.17, "Bader": 1.33}, "dipole_moment_D": 0.15, "highest_filled_level_eV": -4.98, "orbital_gap_eV": 4.72, "zero_point_energy_kJ_per_mol": 1035.6, "entropy_at_298_K_J_per_mol_K": 714, "strongest_harmonic_infrared_bands_[cm⁻¹,km/mol]": [[1266, 204], [1431, 234], [1602, 311], [1640, 746], [2970, 383]], "atoms_Å": "Co 0.000 0.000 0.000; C 3.025 -0.412 0.702; N 1.635 -0.724 0.734; C 1.122 -1.939 0.794; C 1.869 -3.159 1.228; N -0.127 -1.885 0.385; C -1.155 -2.854 0.543; H 3.620 -1.107 1.306; H 3.187 0.593 1.096; H 3.437 -0.426 -0.318; H 1.204 -4.006 1.378; H 2.405 -2.968 2.159; H 2.608 -3.437 0.472; H -0.767 -3.845 0.797; H -1.865 -2.563 1.328; H -1.729 -2.949 -0.383; C -0.746 0.359 3.015; N -0.937 0.493 1.612; C -2.054 0.717 0.955; C -3.337 1.235 1.522; N -1.855 0.434 -0.319; C -2.643 0.903 -1.409; H 0.163 0.883 3.323; H -0.621 -0.692 3.306; H -1.578 0.769 3.596; H -3.331 1.219 2.610; H -4.180 0.639 1.170; H -3.503 2.266 1.198; H -3.700 1.008 -1.140; H -2.579 0.199 -2.241; H -2.299 1.877 -1.786; C 0.441 3.091 -0.235; N 0.607 1.729 -0.610; C 0.979 1.243 -1.775; C 1.652 1.991 -2.880; N 0.683 -0.043 -1.807; C 1.243 -1.004 -2.695; H 0.996 3.779 -0.881; H -0.615 3.393 -0.257; H 0.792 3.243 0.789; H 2.701 1.695 -2.952; H 1.179 1.766 -3.837; H 1.614 3.066 -2.719; H 1.468 -0.579 -3.680; H 0.540 -1.827 -2.841; H 2.174 -1.444 -2.306"}}, {"species": "Co(Me-amd)2", "name": "bis(N,N'-dimethylacetamidinato)cobalt", "formula": "C8H18CoN4", "spin": "quartet", "⟨S²⟩_in_ωB97M-V": 3.759, "spins_tried": ["doublet", "quartet"], "electronic_energies_of_other_low_spins_over_this_one_kJ_per_mol": {"doublet": {"ωB97M-V": 27.8, "PBE0-D3(BJ)": 25.1, "r²SCAN-D4": -1.1, "ωB97M(2)": -19.8}}, "starts_relaxed": {"by the learned potential": 66, "by DFT, until clearly higher": 2}, "in_PBE0-D3(BJ)": {"bonds_to_the_centre": [{"ligand": "Me-amd", "count": 2, "binds": "by 2 of its 2 possible donor atoms", "distances_Å": {"Co–N": [2.016, 2.02]}, "sum_of_those_bonds'_orders": 0.68, "ligand's_intrinsic_charge_e": -0.6}], "angles_degrees": {"N–Co–N": [66, 135]}, "centre's_charge_e": {"intrinsic": 1.2, "Bader": 1.23}, "centre's_intrinsic_spin_population": 2.67, "dipole_moment_D": 0.02, "highest_filled_level_eV": -5.33, "orbital_gap_eV": 5.08, "zero_point_energy_kJ_per_mol": 685.8, "entropy_at_298_K_J_per_mol_K": 580, "strongest_harmonic_infrared_bands_[cm⁻¹,km/mol]": [[1264, 220], [1433, 277], [1563, 159], [1595, 898], [2981, 472]], "atoms_Å": "Co 0.000 0.000 0.000; C -2.025 -2.616 -0.025; N -1.488 -1.327 0.297; C -2.091 -0.501 1.137; C -3.378 -0.836 1.820; N -1.423 0.629 1.288; C -1.860 1.694 2.143; H -2.110 -3.274 0.851; H -3.018 -2.562 -0.490; H -1.363 -3.111 -0.735; H -3.708 -0.041 2.485; H -4.158 -1.019 1.078; H -3.267 -1.756 2.398; H -1.930 1.396 3.197; H -2.833 2.108 1.849; H -1.137 2.509 2.089; C 3.166 -0.510 0.799; N 2.017 -0.090 0.051; C 2.096 0.504 -1.128; C 3.368 0.823 -1.845; N 0.901 0.792 -1.620; C 0.733 1.438 -2.887; H 3.826 0.323 1.073; H 3.773 -1.256 0.270; H 2.832 -0.971 1.728; H 3.419 1.893 -2.058; H 4.245 0.536 -1.270; H 3.393 0.306 -2.807; H -0.331 1.565 -3.086; H 1.152 0.859 -3.721; H 1.190 2.437 -2.922"}}, {"species": "Me-amd", "name": "the neutral radical of the N,N'-dimethylacetamidinato ligand", "formula": "C4H9N2", "smiles": "C[N]C(C)=NC", "spin": "doublet", "⟨S²⟩_in_ωB97M-V": 0.786}], "notes_on_the_results": {"doubts": ["Without the double hybrid the functionals' values of the reaction energy still span 61 kJ/mol, and no CCSD(T) decides between them.", "The reaction energy by ωB97M(2) lies 44 kJ/mol outside the range of ωB97M-V, PBE0-D3(BJ) and r²SCAN-D4. Either side may be wrong, as where one determinant describes a species badly.", "The methods disagree on the spin of Co(Me-amd)2: the doublet is lower in r²SCAN-D4 and ωB97M(2). Every value is for the quartet."]}, "run_times": ["search over shapes, conformers and spins, with the learned potential OrbMol-v2, 3 runs (15 to 46 atoms): 58 to 1,174 s each on 4 vCPUs (AMD EPYC).", "PBE0-D3(BJ) relaxations and vibrations, in the DFT code, 2 runs (31 to 46 atoms): 2,535 to 2,603 s each on 16 vCPUs (AMD EPYC).", "single points in four functionals, with PBE0's charges and bond orders, in the DFT code, 3 runs (31 to 46 atoms): 541 to 1,424 s each on 16 vCPUs (AMD EPYC).", "PBE0-D3(BJ) relaxations and vibrations, in the DFT code (15 atoms): 69 s on 4 vCPUs (AMD EPYC).", "single points in four functionals, with PBE0's charges and bond orders, in the DFT code (15 atoms): 68 s on 4 vCPUs (AMD EPYC).", "PBE0-D3(BJ) single points of the two unrelaxed fragments, in the DFT code (31 atoms): 28 s on 16 vCPUs (AMD EPYC)."]}